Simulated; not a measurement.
{"formula": "CrVCl4", "space_group": "C2/c", "property": "relaxed structure and formation energy", "method": {"name": "r²SCAN+U (U = 1 eV on Cr and 1 eV on V)", "program": "dft", "known_error": "On oxides and halides with a U in our tests, it missed measured formation enthalpies by 0.03 eV per atom and volumes by 1% on average. Its competing phases and elements may have used any of our builds. Put on one zero, their energies agreed within 0.13 meV per atom in nine of ten, but about one magnetic run in fifty ended in another state."}, "notes": ["A learned potential took the relaxation's first steps, and DFT finished it. No distortion of lower symmetry was looked for, except any that an order of spins or orbitals brings, so the crystal may be unstable against one.", "The hull is built from a list of measured and predicted phases of these elements, in the same method. Most of those were relaxed by a learned potential and then loosely by DFT, which in a few left the potential's cell as it was.", "The energies of the metals with a U, and of O₂, F₂ and Cl₂, each have a shift that is fitted to measured formation enthalpies.", "A label such as Cl1 counts that element's sites, in the structure's order.", "The formation energy is relative to Cr's fitted energy, V's fitted energy and Cl₂'s fitted energy.", "Our list of phases has no other structure of this formula, so none was compared.", "In our tests on five chlorides and bromides, the gap in r²SCAN with a U was up to 1.5 eV too narrow.", "r²SCAN+U can choose the wrong magnetic order, or give one to a crystal that really has none.", "With a U, an order of the d orbitals can distort a crystal far more than it really does."], "caution": "Some of these results are doubtful; see the notes after them.", "values": {"formation_energy_eV_per_atom": -1.476, "energy_above_hull_meV_per_atom": 7, "band_gap_eV": 1.57, "gap_is_direct": false, "least_direct_gap_eV": 1.62, "density_g_per_cm3": 2.93, "volume_Å3_per_atom": 23.15, "magnetic_order": "antiferromagnetic", "kind_of_order_is_decided_in_this_method": true, "net_moment_μB_per_formula_unit": 0.0, "dimensions_of_bonding": 3, "is_polar": false, "nearest_neighbours_Å": {"Cr–Cl": 2.39, "V–Cl": 2.49}, "neighbours": {"Cr": "6 Cl (2 at 2.39, 2 at 2.45 and 2 at 2.81 Å) [CrCl₆ octahedron, uneven bonds, angles 84 to 96°]", "V": "6 Cl (2 at 2.49, 2 at 2.51 and 2 at 2.52 Å) [VCl₆ octahedron, angles 85 to 95°]", "Cl1": "2 Cr at 2.39 and 2.81 Å and 1 V at 2.49 Å", "Cl2": "1 Cr at 2.45 Å and 2 V at 2.51 and 2.52 Å"}, "shortest_distances_of_other_pairs_Å": {"Cr–V": 3.56, "V–V": 3.63, "Cr–Cr": 3.78}, "lowest_mixture_of_other_formulas": [{"formula": "VCl2", "space_group": "P-3m1", "share_of_atoms": 0.5, "formation_energy_eV_per_atom": -1.615, "structure_is_from": "the Materials Project"}, {"formula": "CrCl2", "space_group": "Cmc2_1", "share_of_atoms": 0.5, "formation_energy_eV_per_atom": -1.352, "structure_is_by_analogy": true}], "energy_above_that_mixture_meV_per_atom": 7}, "structure": {"cell": {"a": 9.972, "b": 10.169, "c": 7.259, "beta": 130.99}, "sites": [["Cr", "4c", 0.25, 0.25, 0], ["V", "4a", 0, 0, 0], ["Cl", "8f", 0.0159, 0.2441, 0.0115], ["Cl", "8f", 0.2308, 0.0106, 0.959]], "relaxed_in": "r²SCAN+U (U = 1 eV on Cr and 1 eV on V)", "before_relaxation": {"source": "a calculated one from the Alexandria database", "space_group": "Imma", "cell": {"a": 7.122, "b": 7.225, "c": 11.031}, "sites": [["Cr", "4c", 0.25, 0.25, 0.25], ["V", "4a", 0, 0, 0], ["Cl", "8h", 0, 0.0195, 0.2251], ["Cl", "8i", 0.2361, 0.25, 0.9972]]}}, "notes_on_the_results": {"notes": ["The crystal's relaxation began in space group Imma with 12 atoms in the primitive cell, and didn't keep that symmetry.", "Through its 6 Cl, Cr shares edges with 2 Cr and 4 V. Through its 6 Cl, V shares edges with 4 Cr and 2 V.", "The CrCl₂ in the mixture lies 4 meV per atom below a measured form, which is in space group Pnnm (COD 2310476).", "Occupations of the d shells' natural orbitals, out of 1 for each spin, with U = 1 eV on Cr and 1 eV on V: Cr, majority 0.99 × 3, 0.98, 0.28 and minority 0.17, 0.08, 0.05, 0.04, 0.03; V, majority 0.99 × 2, 0.98, 0.16, 0.15 and minority 0.13, 0.12, 0.03 × 3.", "The electrons with a U may settle in several states, and this is the lowest that a search found in this cell. The orbitals with a U have less symmetry than the starting structure, and the atoms were free to follow.", "The band gap is indirect, from Γ to the zone-boundary point k = (1, 0, −0.5). The least direct gap lies at the zone-boundary point k = (1, 0, −0.5). Here k is in the reciprocal axes of the conventional cell."]}, "run_times": {"relaxation_and_ground_state": ["The learned potential PET-OMat, first guess at the structure, which DFT may not use (12 atoms): 10 s on 4 vCPUs (AMD EPYC).", "r²SCAN+U single point, 42 runs (spin-polarised): from 14 s (12 atoms, 32 k-points, light settings) to 52 s (24 atoms, 12 k-points, light settings) on 4 vCPUs (Intel Xeon), summing to 22 min.", "r²SCAN+U single point, 16 runs (spin-polarised): from 5 s (12 atoms, 48 k-points, light settings) to 66 s (12 atoms, 4×4×4 k-mesh, light settings) on 16 vCPUs, summing to 5.0 min.", "r²SCAN+U search for the lowest filling of the orbitals, 3 runs (12 atoms, 2×2×2 k-mesh, spin-polarised, light settings): 30 to 89 s each on 4 vCPUs (Intel Xeon), summing to 3.3 min.", "r²SCAN+U relaxation, 13 runs (spin-polarised): from 7 s (12 atoms, 36 k-points, 2 steps) to 48 s (12 atoms, 48 k-points, 13 steps) on 16 vCPUs, summing to 4.6 min.", "r²SCAN+U single point with band energies, 2 runs (12 atoms, 144 k-points, spin-polarised): 15 s (bands at 100 k-points) and 16 s (bands at 15 k-points) on 16 vCPUs.", "Together these used 4.4 vCPU-hours."]}}